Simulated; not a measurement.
{"formula": "Hf3NbFe8", "space_group": "R3m", "property": "magnetocrystalline anisotropy and orbital moments", "method": {"name": "r²SCAN with spin–orbit coupling, in the projected form, by second variation, summed by tetrahedra, without the spins' canting", "program": "dft", "known_error": "On 20 ferromagnetic metals in our tests, given their measured structures and orders, it had the measured easy direction for 16 and the anisotropy constant within a factor of two for 10, but another order can reverse its sign. r²SCAN has no unique form for spins that can tilt. On 60 random magnets with small cells, in the DFT code but with smearing, older PAW data and coarser k-meshes, the spin–orbit part in its multicollinear form, which we trust less, differed from the projected form's by a median of 21%, and had the other sign for 6."}, "notes": ["The anisotropy field is 2K/M, the magnetic hardness is √(K/μ₀M²), and the bound on the energy product is for a coercivity as large as that field.", "With so heavy an element, second variation can be a third off a self-consistent result.", "The anisotropy is for 0 K, and includes the dipolar energy. We haven't tested the orbital moments against measurements.", "An element's sites are numbered as they come in the structure.", "The remaining notes are on the crystal's structure and ground state.", "r²SCAN puts the magnetic metals Cr, Fe and Co too low in energy beside many of their compounds, so one that has been made can seem unstable, most of all where that element is among its competing phases.", "r²SCAN can give a metal moments that are too large, or that the real one lacks, and can choose the wrong order."], "structure": {"cell": {"a": 4.947, "c": 24.235}, "sites": [["Hf", "3a", 0, 0, 0], ["Hf", "3a", 0, 0, 0.1256], ["Hf", "3a", 0, 0, 0.5017], ["Nb", "3a", 0, 0, 0.626], ["Fe", "3a", 0, 0, 0.3132], ["Fe", "3a", 0, 0, 0.8133], ["Fe", "9b", 0.1667, 0.8333, 0.3962], ["Fe", "9b", 0.1667, 0.8333, 0.8971]], "relaxed_in": "r²SCAN", "starting_structure": "a calculated one from the Alexandria database"}, "values": {"anisotropy_constant_MJ_per_m3": 0.3, "anisotropy_energy_meV_per_magnetic_atom": 0.041, "easy_axis": "c", "direction_is_clear_of_the_k_point_error": true, "anisotropy_field_T": 0.76, "magnetic_hardness_parameter": 0.61, "bound_on_the_energy_product_kJ_per_m3": 202, "spin_magnetisation_T": 1.01, "orbital_moments_μB": {"spins along c": {"Hf1": -0.021, "Hf2": -0.037, "Hf3": -0.042, "Nb": -0.039, "Fe1": 0.059, "Fe2": 0.067, "Fe3": 0.046, "Fe4": 0.045}, "spins along a": {"Hf1": -0.031, "Hf2": -0.042, "Hf3": -0.032, "Nb": -0.03, "Fe1": 0.044, "Fe2": 0.042, "Fe3": 0.052, "Fe4": 0.052}}}, "ground_state": {"method": "r²SCAN", "program": "dft", "energy_above_hull_meV_per_atom": 5, "magnetic_order": "ferrimagnetic"}, "notes_on_the_results": {"notes": ["Spin–orbit coupling is added to the collinear state by second variation. In r²SCAN the spin moments within atomic spheres are Hf1 −0.48, Hf2 −0.56, Hf3 −0.52, Nb −0.85, Fe1 2.47, Fe2 2.43, Fe3 2.45, Fe4 2.46 μB. The magnetic atoms are taken to be those of Fe1, Fe2, Fe3 and Fe4.", "The easy axis is c. Spins at right angles to it, along a, cost 0.041 meV per magnetic atom more, so K = 0.305 MJ/m³, to within about 0.024 from the k-points and how they are summed.", "In meV per magnetic atom, the energy along a less that along c is made of +0.0347 from spin–orbit coupling in second variation with smearing, +0.0060 from removing the smearing and +0.0001 from the dipolar fields between the atoms (without a sample's shape). Half the change in each element's spin–orbit energy is Hf +0.0577, Nb −0.0308, Fe +0.0011. That splits what two elements cause together equally between them, and would add up to the first part if second order were exact.", "Orbital moments are means over a site's atoms, projected on orthogonalised (Löwdin) atomic orbitals, in second variation, and positive where parallel to the atom's spin.", "The dipolar part is summed over the spin density of the run without spin–orbit coupling. It leaves out each atom's field on itself, taking an atom to be all the points that lie nearest to it.", "In its projected form, r²SCAN sees the spin density only along the direction that is being tested, so a tilt of the spins away from that direction has no exchange field. Symmetry lets the spins cant when they lie along some of these directions. The projected form leaves out the energy of that canting, which can exceed the whole anisotropy, and reverse its sign.", "The finest k-mesh has 6,912 points. The directions' energies are summed on it by tetrahedra, which have no smearing but converge more slowly with the k-mesh. The density, the spin and orbital moments and the elements' shares have a Gaussian smearing of 0.1 eV. The PAW data and the cutoff, of 561 eV, are the defaults of the DFT code."]}, "run_times": {"this_property": ["r²SCAN single point (12 atoms, 256 k-points, spin-polarised): 36 s on 8 vCPUs (Intel Xeon).", "NumPy and SciPy, dipolar sum over the spin density: 4 s on 8 vCPUs (Intel Xeon).", "r²SCAN single point with force-theorem magnetic anisotropy, continued from the converged state, 2 runs (12 atoms, 256 k-points, spin-polarised): 4.9 min (2,048-point k-mesh for the non-self-consistent bands) and 12 min (6,912-point k-mesh for the non-self-consistent bands) on 8 vCPUs (Intel Xeon).", "Together these used 2.4 vCPU-hours."]}}